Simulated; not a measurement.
{"formula": "Ti8Ga4C3N", "space_group": "P-3m1", "property": "optical response and colour of a metal", "method": {"name": "r²SCAN", "program": "dft", "known_error": "In our tests on 21 metals, its reflectance near 633 nm missed the measured one by 4 percentage points in the median, but by 19 to 28 in copper, TiN and AuAl₂, and in an earlier test by 38 in VN."}, "notes": ["The spectrum is that of independent particles, without local fields or spin–orbit coupling. The free electrons' damping isn't calculated, but taken as 0.1 eV. The transitions between bands are smeared by 0.1 eV, and their lifetimes, which would smooth peaks and dips, are left out.", "A reflectance is a flat surface's at normal incidence, and the colour is that of its mirror reflection in daylight. They and ε are means over polarisations. The film is free-standing and has that mean ε, and the sunlight is AM1.5G. The sphere is far smaller than the wavelength, and a value for a range is a mean over photon energy.", "The lowest plasmon is taken as the first energy at which ε₁ rises through zero with an ε₂ under 2, or under 5 if that zero is sharp. The strongest peak of energy loss can lie far higher. Over 8 eV ε₁ often grazes zero, so the plasmon can be many eV wide, and another zero could have counted. Its energy hasn't been tested against measurement."], "structure": {"cell": {"a": 3.057, "c": 26.567}, "sites": [["Ti", "2d", "1/3", "2/3", 0.0431], ["Ti", "2d", "1/3", "2/3", 0.2085], ["Ti", "2d", "1/3", "2/3", 0.5419], ["Ti", "2d", "1/3", "2/3", 0.7053], ["Ga", "2d", "1/3", "2/3", 0.3767], ["Ga", "2d", "1/3", "2/3", 0.8743], ["C", "1a", 0, 0, 0], ["C", "2c", 0, 0, 0.2515], ["N", "1b", 0, 0, 0.5]], "relaxed_in": "r²SCAN", "starting_structure": "a calculated one, made by putting other elements into a structure from the Materials Project or the Crystallography Open Database and relaxing it with the learned potential PET-OMat"}, "values": {"unscreened_plasma_energy_of_free_electrons_eV": 3.42, "least_unscreened_plasma_energy_over_polarisations_eV": 1.68, "polarisation_of_plasmon_and_onset": "across c", "lowest_plasmon_eV": 16.22, "interband_onset_eV": null, "reflectance_percent": {"450 nm": 47, "550 nm": 53, "633 nm": 52, "650 nm": 51}, "permittivity_at_633_nm": {"ε1": 6.9, "ε2": 22}, "interband_ε2": {"0.5 eV": 37, "0.75 eV": 33, "1 eV": 24, "1.25 eV": 22, "1.5 eV": 20, "2 eV": 22, "3 eV": 14, "5 eV": 12}, "colour_CIELAB": {"L*": 77, "a*": -2, "b*": 5, "C*": 6}, "sunlight_absorbed_by_an_opaque_piece_percent": 47, "daylight_through_a_10_nm_film_percent": 21, "width_of_hyperbolic_range_eV": 0.0, "absorption_of_a_small_sphere_in_water_um2_per_um3": {"400 to 700 nm": 14, "700 to 1350 nm": 5.1}, "mean_interband_ε2_from_800_to_2500_nm": 26}, "ground_state": {"method": "r²SCAN", "program": "dft", "energy_above_hull_meV_per_atom": 1, "magnetic_order": "none"}, "notes_on_the_results": {"notes": ["The free electrons' plasma energy is 3.42 eV (4.0 across c and 1.7 along c). The plasmon is given for light polarised across c, where the crystal conducts best. That polarisation's ε₁ first rises through zero at 1.07 eV, but with an ε₂ of 28 that is too damped to count as a plasmon. The lowest zero that is sharp, or has little loss, is the plasmon at 16.22 eV.", "Up to 8 eV, the mean ε₂ of the transitions between bands has a local peak of 15 at 4.4 eV. For light polarised across c, the ε₂ of the transitions between bands is already over 1 at 0.3 eV, the lowest energy that is looked at, so no onset is given. A clear window, in which it stays under 1 just above the plasmon, is looked for only where the plasmon lies under 5 eV.", "Between 0.5 and 5 eV, a small sphere of it in water absorbs with its most prominent peak at 3.72 eV, where its cross-section for each volume is 29 μm² per μm³ and ε is 2.1 + 9.9i. By 5 eV that cross-section has risen further, to 42. The sphere's plasmon needs ε₁ near −3.5 and a small ε₂.", "From 4.40 eV to 5.36 eV, ε₁ is negative for one polarisation and positive for another, and that is the widest of several such stretches. But to count as hyperbolic it has to be larger in size than ε₂ in both, and no such range is 0.05 eV wide. Within that stretch it comes nearest at 4.93 eV, where ε is −2.6 + 12i across c and 3.3 + 15i along c."]}, "run_times": {"this_property": ["r²SCAN single point with independent-particle optics (16 atoms, 392 k-points, 193 bands, k·p interpolation between the k-points): 3.7 min on 4 vCPUs (AMD EPYC)."]}}